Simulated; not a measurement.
{"material": "amorphous Al₆₈Y₃₂ oxide", "nominal_atomic_percent": {"Al": 27.2, "O": 60.0, "Y": 12.8}, "how_its_cells_were_made": "The learned potential PET-MAD-S 1.6 cooled 6 melts of about 100 atoms (starting temperature 3500 to 3900 K) at 76 to 85 K/ps, with its pressure corrected to DFT's, to 45% of their starting temperature, and then to 300 K in a few ps. VASP, in r²SCAN+rVV10 without spin, then relaxed each glass's atoms and volume at 0 K. Springs kept the hot anions from pairing. So fast a quench leaves more disorder than a real glass has, and the composition may really crystallise or unmix.", "cell": "Number 6 of 6. One cell's values scatter about the glass's.", "atoms_in_the_cell": {"Al": 27, "O": 60, "Y": 13}, "structure": {"method": "A learned potential's quench, last relaxed in r²SCAN+rVV10 by our DFT code.", "cubic_cell_side_angstrom": 10.521, "positions_angstrom": {"Al": [[9.93, 1.35, 7.39], [7.25, 5.73, 4.19], [10.35, 6.83, 3.51], [1.89, 5.93, 2.24], [4.35, 2.96, 8.1], [10.4, 9.6, 2.72], [10.35, 8.83, 6.09], [1.31, 7.28, 7.76], [6.48, 3.37, 2.87], [9.06, 3.21, 4.99], [2.91, 5.28, 8.61], [4.97, 0.11, 6.72], [9.01, 5.91, 6.24], [2.15, 0.21, 1.58], [0.92, 2.5, 9.61], [1.7, 1.2, 4.67], [10.17, 4.81, 8.92], [0.32, 8.03, 0.3], [7.97, 10.1, 7.82], [8.5, 7.64, 9.55], [4.75, 0.59, 3.77], [3.27, 8.04, 1.27], [9.91, 0.16, 10.24], [7.05, 4.88, 8.48], [8.61, 1.37, 2.34], [4.79, 10.46, 1.08], [4.94, 6.94, 3.7]], "O": [[4.24, 1.72, 6.88], [3.12, 6.91, 7.9], [4.22, 9.43, 7.69], [8.95, 6.37, 4.42], [4.86, 7.84, 0.55], [3.76, 6.59, 2.44], [5.97, 6.28, 8.69], [0.04, 3.93, 10.47], [9.43, 2.48, 3.44], [3.58, 4.42, 7.11], [6.49, 0.44, 7.63], [1.53, 8.83, 6.66], [1.57, 6.62, 3.88], [6.27, 10.24, 0.11], [3.78, 1.15, 2.0], [9.96, 7.86, 2.05], [2.41, 4.26, 2.03], [8.73, 10.21, 2.74], [7.59, 8.47, 8.3], [9.85, 6.52, 9.91], [0.9, 1.36, 6.25], [0.98, 0.63, 3.1], [10.43, 3.04, 8.15], [0.6, 0.79, 9.01], [9.4, 1.5, 0.78], [7.2, 6.02, 6.05], [6.58, 7.26, 3.28], [1.91, 2.94, 4.4], [6.05, 3.67, 7.64], [5.77, 0.19, 5.18], [2.63, 9.16, 2.48], [10.07, 4.44, 5.73], [5.27, 2.38, 3.97], [2.49, 3.05, 8.86], [4.34, 7.69, 5.14], [1.15, 5.44, 8.16], [7.47, 7.09, 0.37], [8.67, 2.06, 6.26], [5.05, 3.91, 1.9], [1.67, 1.83, 0.65], [3.32, 9.89, 0.14], [0.08, 5.31, 2.4], [0.1, 8.78, 4.34], [3.18, 0.25, 4.68], [7.33, 4.23, 10.13], [1.09, 8.34, 9.18], [8.7, 0.81, 8.89], [10.16, 7.21, 6.8], [4.98, 2.19, 9.62], [7.29, 4.95, 2.44], [7.07, 2.03, 1.89], [3.86, 5.0, 10.03], [9.24, 9.03, 10.29], [7.42, 3.75, 4.54], [8.71, 5.23, 7.98], [0.62, 9.86, 0.96], [5.26, 5.34, 4.45], [1.79, 7.1, 0.88], [9.41, 10.09, 6.81], [5.44, 9.88, 2.62]], "Y": [[3.58, 3.03, 0.5], [2.51, 8.6, 4.61], [5.61, 5.72, 0.64], [5.02, 6.16, 6.61], [7.08, 1.88, 10.07], [2.3, 9.98, 8.54], [3.76, 3.94, 3.72], [8.88, 5.33, 1.04], [6.48, 2.23, 5.97], [5.53, 8.53, 9.16], [7.25, 8.8, 1.89], [1.43, 3.57, 6.59], [0.61, 3.05, 2.19]]}}, "density": {"method": "The volume that VASP's r²SCAN+rVV10 gave after the learned potential's quench.", "known_error": "It was 4% from the measured density (root mean square) in 45 oxide glasses and dense films.", "g_per_cm3": 4.06}, "thermal_conductivity": {"method": "Calculated by the harmonic theory of Allen and Feldman, in r²SCAN+rVV10 without spin, by our plane-wave PAW DFT code. That relaxed the cell's atoms again at its volume, to 0.003 eV/Å, and found its force constants by perturbation theory, at 500 eV and Γ. They were interpolated to 4×4×4 wavevectors, with the long-ranged forces of the Born charges. A mode's diffusivity sums its couplings to the others by the heat flux, and we gave that sum's delta function a Gaussian's standard deviation of 1.4 meV, which is four spacings of the lower half of the modes. The modes have Bose–Einstein statistics, and the structure is frozen at every temperature. Anharmonicity, the long free paths of sound waves, any electrons' heat and a film's interfaces are left out.", "known_error": "It usually reads low, and it failed its check on films. For about 55 bulk oxide glasses at room temperature, it gave a median 0.8 of the measured value, and 0.65 to 1.1 for eight in ten. About a quarter of those were measured as diffusivities, which we multiplied by our own heat capacities. For 19 oxide and nitride films the median was 0.8 too, but that range was 0.5 to 1.6, and it predicted the changes between one laboratory's films no better than assuming none. In–Zn and In–Ga–Zn oxides read 0.45 to 0.75, and no oxide of Hf or Zr could be checked. Other temperatures are nearly unchecked, and the cold values can be much lower still, as Si₃N₄'s was at 100 K.", "at_300_k_w_per_m_k": 1.08, "along_x_y_and_z_at_300_k_w_per_m_k": [1.1, 1.08, 1.06], "by_temperature_w_per_m_k": {"100 K": 0.454, "150 K": 0.68, "200 K": 0.855, "250 K": 0.985, "300 K": 1.08, "400 K": 1.2, "500 K": 1.27, "600 K": 1.31}}, "dielectric_response": {"method": "Perturbation theory in r²SCAN+rVV10 by our DFT code, on a shifted 2×2×2 mesh, with the ions' part from the harmonic modes at Γ. One soft mode can dominate that part in a cell.", "known_error": "These weren't themselves checked against measurements. In 356 oxide cells both constants were a median 2% above those of a method in VASP, whose static constant erred by about 25% against measured oxides. That one was 1.6 to 1.8 times too high for five of nine films with much La or Zr, and only 0.4 to 0.6 of the four highest measured constants, those of Nb₂O₅, SrTa₂O₆, LaLuO₃ and a bismuth borate.", "electronic_dielectric_constant": 3.25, "static_dielectric_constant": 13.3, "mean_born_charges_e": {"Al": 2.79, "O": -2.04, "Y": 3.63}}, "run_times": ["r²SCAN+rVV10 relaxation, perturbation theory with a field and Allen–Feldman sums in our DFT code (100 atoms): 350 s on 16 vCPUs (AMD EPYC)."]}